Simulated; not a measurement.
{"formula": "DyPS4", "space_group": "I4_1/acd", "property": "electric field gradients and quadrupole couplings", "method": {"name": "r²SCAN", "program": "our DFT code", "known_error": "In our tests on 74 crystals, 83 quadrupole couplings of various elements lay typically 10% from the measured ones, and within 25% four times in five, though small ones can be far off."}, "notes": ["The gradients are for atoms at rest. Vzz is the tensor's principal value of largest size. A coupling is the size of eQVzz/h, for the isotope's tabulated quadrupole moment Q (Stone, IAEA, INDC(NDS)-0833, 2021). A site's number counts its element's sites in the structure's order.", "Any hyperfine field from the 4f moments of Dy is left out.", "The remaining notes are on the crystal's structure and ground state.", "Dy is calculated as trivalent, with its 4f electrons held in the core, so their moment and levels are left out. Its PAW file is pslibrary's, regenerated with an added f projector that was set by agreement with VASP.", "The gap in r²SCAN is usually too narrow, but the 4f levels that are left out, above all Pr's and Tb's, can really lie inside a wide gap, and make the real one narrower still."], "caution": "Some of these results are doubtful; see the notes after them.", "values": {"sites": {"Dy1": {"Vzz_1e21_V_per_m2": null}, "Dy2": {"Vzz_1e21_V_per_m2": null}, "P": {"Vzz_1e21_V_per_m2": 0.46, "asymmetry": 0.67}, "S1": {"Vzz_1e21_V_per_m2": 16.3, "asymmetry": 0.34, "Vzz_axis": "towards a neighbouring P", "isotope": "33S", "quadrupole_coupling_size_MHz": 27.3, "highest_NQR_line_MHz": 13.9}, "S2": {"Vzz_1e21_V_per_m2": 17.3, "asymmetry": 0.15, "Vzz_axis": "at right angles to c (towards a neighbouring P)", "isotope": "33S", "quadrupole_coupling_size_MHz": 29.0, "highest_NQR_line_MHz": 14.6}}}, "structure": {"origin_choice": 2, "cell": {"a": 10.723, "c": 19.05}, "sites": [["Dy", "8a", 0, 0.25, 0.375], ["Dy", "8b", 0, 0.25, 0.125], ["P", "16e", 0.0376, 0, 0.25], ["S", "32g", 0.0661, 0.0042, 0.8394], ["S", "32g", 0.0878, 0.1134, 0.0033]], "relaxed_in": "r²SCAN", "starting_structure": "a measured one from the Crystallography Open Database"}, "ground_state": {"method": "r²SCAN", "program": "our DFT code", "energy_above_hull_meV_per_atom": 0, "magnetic_order_without_4f_moments": "none"}, "notes_on_the_results": {"notes": ["In 10²¹ V/m², Vzz comes out as +5.2 (asymmetry 0.00) at Dy1 and +4.03 (asymmetry 0.76) at Dy2. That isn't given as a value, since the 4f electrons are frozen as a round shell, which leaves out their own gradient.", "By Löwdin's projections, S1's p orbital along the axis of Vzz holds 1.20 electrons, and the two across it 1.69 each on average; S2's p orbital along the axis of Vzz holds 1.19 electrons, and the two across it 1.70 each on average. These counts move charge from anions to cations, so they compare only between sites with like neighbours, and to about 0.03 electron. In our tests such counts followed large changes of a gradient, but not always those of about 10%."]}, "run_times": {"this_property": ["Our DFT code, r²SCAN single point with electric field gradients (48 atoms, 36 k-points): 14 s on 16 vCPUs (AMD EPYC).", "Our DFT code, r²SCAN single point (48 atoms, 36 k-points): 39 s on 16 vCPUs (AMD EPYC).", "Together these used 14 vCPU-minutes."]}}